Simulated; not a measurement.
{"formula": "CuGa2AsSe2", "space_group": "Cmc2_1", "property": "large polarons", "method": {"name": "r²SCAN, by Fröhlich's model and Feynman's solution of it, from the band masses, the Born charges and the vibrations at Γ", "program": "dft", "known_error": "In our tests on six simple semiconductors and halides, the electrons' coupling lay within 20% of the value that follows from measurements in five (listed by Devreese, arXiv:cond-mat/0004497) and was half of it in CuCl (whose measured phonon we took from memory), and holes, edges of d or f bands and compounds of Pb, Bi or Po weren't tested."}, "notes": ["Spin–orbit coupling is left out. Where an edge is made of the levels of As or Se, other than s levels, it can change that carrier's mass severalfold, and the other values change with the mass.", "Masses are in electron masses, at the polar phonons' energy from each band edge, and α is the Fröhlich coupling. The model leaves out short-range forces, which can trap a carrier whatever its α.", "Here k is in the reciprocal vectors of the cell that is given.", "The remaining notes are on the crystal's structure and ground state.", "r²SCAN puts Cu's and Ag's filled d levels too high, so such a compound's gap is typically 0.6 to 1.1 eV too narrow, and can close."], "caution": "Some of these results are doubtful; see the notes after them.", "values": {"electron_frohlich_coupling": 0.106, "electron_polaron_binding_meV": 3.0, "electron_polaron_mass_m_e": 0.074, "hole_frohlich_coupling": null, "hole_polaron_binding_meV": null, "hole_polaron_mass_m_e": null, "mean_longitudinal_polar_phonon_meV": 28}, "structure": {"cell": {"a": 11.905, "b": 6.869, "c": 6.599}, "sites": [["Cu", "4a", 0, 0.1682, 0], ["Ga", "8b", 0.1553, 0.3238, 0.4846], ["As", "4a", 0, 0.1472, 0.3544], ["Se", "8b", 0.1669, 0.3335, 0.8659]], "relaxed_in": "r²SCAN", "starting_structure": "a calculated one from the Alexandria database"}, "ground_state": {"method": "r²SCAN", "program": "dft", "energy_above_hull_meV_per_atom": 99, "magnetic_order": "none"}, "notes_on_the_results": {"notes": ["ε∞ is 12.14 and ε₀ is 15.4, and 1/ε∞ − 1/ε₀, as a mean over directions, is 0.0176. The longitudinal polar modes that screen most lie between 26 and 35 meV.", "Electrons, at Γ: the conductivity mass is 0.073, and α uses ⟨√m⟩² = 0.074. Summed over the polar modes, α is 0.11, and with a mean phonon of 28 meV the length √(ħ/2mω) is 42.8 Å. The polaron is bound by 3.0 meV, and its mass is 0.074.", "Holes, at the zone-boundary point k = (1, 0, 0): the conductivity mass is 0.91, and α uses ⟨√m⟩² = 1.8. Summed over the polar modes, α is 0.53, and with a mean phonon of 28 meV the length √(ħ/2mω) is 8.7 Å. The polaron is bound by 14.9 meV, and its mass is 1.0. With the band's anisotropy, the coupling adds to the polaron's mass, to first order, as α = 0.69 would in a round band. By direction and band, the masses run from about 0.93 to 31 or more, so one mass stands for them only roughly. The band is no ellipsoid, and by a rough estimate its warping could change the polaron's mass by over a fifth. None of these numbers for the holes counts as a value, since their band is so far from a parabola that the conductivity mass may be far too light.", "Each band within 0.12 eV of an edge is calculated out to 0.4 Å⁻¹ from it, and interpolated smoothly between the calculated directions. The conductivity mass is from the carriers' mean squared speed in those bands, by Boltzmann's weights. Their kT is set to two fifths of the phonons' energy, so that a parabolic band's current would be carried at that energy.", "For the coupling and the range of masses, a band is taken as a parabola in each direction, which understates α and the polaron's mass where it flattens further out. Where it doesn't reach the phonons' energy, the parabola is fitted where it comes nearest to that, and is rough. In the coupling, a split-off band counts by its Boltzmann factor at 300 K, or is left out if it's over 0.04 eV away and flat in some direction. A polaron's mass is the conductivity mass times the factor that Feynman's whole solution gives for the ellipsoid that best fits its band.", "With so narrow a calculated gap, ε∞ and a light band's mass can be far off, and the polarons' values with them."]}, "run_times": {"this_property": ["r²SCAN DFPT Γ-point phonons, permittivity and Born charges with their ground state (12 atoms, 144 k-points, 972-point k-mesh for the density and further k-points of its own for the field's response): 4.8 min on 16 vCPUs (Intel Xeon).", "r²SCAN single point with band energies, 2 runs (12 atoms, 96 k-points, bands at 56 k-points): 18 to 24 s each on 16 vCPUs (Intel Xeon).", "r²SCAN single point with band energies (12 atoms, 96 k-points, bands at 169 k-points): 2.3 min on 4 vCPUs (Intel Xeon).", "Together these used 98 vCPU-minutes."]}}